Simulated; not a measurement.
{"formula": "ZrPt5Ga", "space_group": "P4/mmm", "property": "plasma frequency and Fermi velocity", "method": {"name": "r²SCAN", "program": "The DFT code and BoltzTraP2 26.3.1", "known_error": "In our tests on 28 metals, its plasma frequencies missed the measured ones by 13% in the median and were mostly too high, most of all in the magnets Fe and FeSn, at 1.7 and 2.6 times the measured."}, "notes": ["BoltzTraP2 interpolated the bands from 405 irreducible k-points. The sums over the Fermi surface are at 300 K, without spin–orbit coupling. The plasma frequency is Drude's, unscreened. All electrons are taken to have one mean free path λ, which isn't calculated. Correlations that make electrons heavier are left out."], "values": {"plasma_frequency_eV": 4.31, "rms_fermi_velocity_1e5_m_per_s": 6.69, "resistivity_times_mean_free_path_1e-16_ohm_m2": 19.4, "lowest_plasma_frequency_eV": 3.21, "highest_plasma_frequency_eV": 4.77, "resistivity_times_mean_free_path_along_best_axis_1e-16_ohm_m2": 15.8, "resistivity_times_mean_free_path_along_worst_axis_1e-16_ohm_m2": 36.4}, "structure": {"cell": {"a": 4.005, "c": 7.139}, "sites": [["Zr", "1a", 0, 0, 0], ["Pt", "1c", 0.5, 0.5, 0], ["Pt", "4i", 0, 0.5, 0.2808], ["Ga", "1d", 0.5, 0.5, 0.5]], "relaxed_in": "r²SCAN", "starting_structure": "a calculated one from the Alexandria database"}, "ground_state": {"method": "r²SCAN", "program": "dft", "energy_above_hull_meV_per_atom": 0, "magnetic_order": "none"}, "notes_on_the_results": {"notes": ["The plasma frequency is 4.77 eV in the ab plane and 3.21 along c, with a root mean square of 4.31. On their own k-mesh, these sums have 0.26 states per eV and atom at the Fermi level.", "The resistivity times λ is 15.8 × 10⁻¹⁶ Ω m² in the ab plane and 36.4 along c, with a harmonic mean of 19.4."]}, "run_times": {"this_property": ["r²SCAN single point with band energies, 2 runs (7 atoms, 384 k-points): 13 s (bands at 75 k-points) and 16 s (bands at 175 k-points) on 4 vCPUs (AMD EPYC).", "r²SCAN single point with band energies, 3 runs (7 atoms, 384 k-points): from 9 s (bands at 405 k-points) to 15 s (bands at 320 k-points) on 16 vCPUs (AMD EPYC), summing to 35 s.", "BoltzTraP2, band interpolation and Boltzmann transport, 3 runs (7 atoms): from 11 s (5 bands, 75 irreducible k-points) to 15 s (6 bands, 405 irreducible k-points) on 4 vCPUs (AMD EPYC), summing to 40 s.", "Together these used 14 vCPU-minutes."]}}